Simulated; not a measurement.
{"formula": "RbTl2VF6", "space_group": "P2_1/c", "property": "magnetic ground state among collinear orders", "method": {"name": "r²SCAN+U (U = 1 eV on V)", "program": "dft", "known_error": "On oxides and halides with a U in our tests, it told rightly whether a magnet has a net moment or is an antiferromagnet in 158 of 184, missed measured ordered moments by 0.3 μB on average, and gave an order to 10 of 11 that really have none. Its competing phases and elements may have used any of our builds. Put on one zero, their energies agreed within 0.13 meV per atom in nine of ten, but about one magnetic run in fifty ended in another state."}, "notes": ["The moments are spins alone, and a site's is that within a sphere whose radius is about 0.4 of its atom's shortest bond.", "The values with spin–orbit coupling rest on a further run, with no atom moved and the spins started along c. All the others leave it out.", "In our tests on five chlorides and bromides, the gap in r²SCAN with a U was up to 1.5 eV too narrow. We have tested no fluoride, whose gap may be several eV too narrow."], "caution": "Some of these results are doubtful; see the notes after them.", "structure": {"cell": {"a": 5.965, "b": 6.898, "c": 10.975, "beta": 123.95}, "sites": [["Rb", "2a", 0, 0, 0], ["Tl", "4e", 0.2169, 0.0364, 0.7289], ["V", "2d", 0.5, 0, 0.5], ["F", "4e", 0.2087, 0.1492, 0.4969], ["F", "4e", 0.266, 0.7226, 0.9385], ["F", "4e", 0.344, 0.0663, 0.2971]], "relaxed_in": "r²SCAN+U (U = 1 eV on V)", "starting_structure": "a calculated one from the Alexandria database"}, "values": {"magnetic_order": "ferromagnetic", "kind_of_order_is_decided_in_this_method": false, "net_moment_μB_per_formula_unit": 2.0, "magnetisation_T": 0.12, "site_moments_μB": {"V": 1.53}, "with_spin_orbit": {"sizes_of_spin_moments_μB": {"V": 1.53}, "net_spin_moment_μB_per_formula_unit": 2.0}, "without_it_on_the_same_k_points": {"sizes_of_spin_moments_μB": {"V": 1.53}, "net_spin_moment_μB_per_formula_unit": 2.0}, "list_of_orders": [{"order": "parallel spins", "energy_meV_per_magnetic_atom": 0}, {"order": "spins opposed in none of the V–V pairs at 5.96 Å, half at 6.41 Å and none at 6.90 Å", "energy_meV_per_magnetic_atom": 0.1}, {"order": "spins opposed in none of the V–V pairs at 5.96 Å, half at 6.41 Å and all at 6.90 Å", "energy_meV_per_magnetic_atom": 0.1}, {"order": "spins opposed in all of the V–V pairs at 5.96 Å, all at 6.41 Å and none at 6.90 Å", "energy_meV_per_magnetic_atom": 0.1}]}, "ground_state": {"method": "r²SCAN+U", "program": "dft", "energy_above_hull_meV_per_atom": 4}, "notes_on_the_results": {"notes": ["By their coarse meshes of k-points, the list's energies can be several meV off.", "The lowest orders that were compared lie within 1 meV per magnetic atom of each other, so in this method the crystal would order only below about 10 K, if at all, unless other pairs of spins couple more strongly.", "The magnetic order is undecided, since the lowest states are too close to rank with confidence. One of them has opposed spins and no net moment, and the values are for another.", "This is the lowest state found from nine collinear starts. The list's distances and energies, per V, are from rougher runs with fewer k-points, on the structure relaxed from parallel spins. An order that turns over less often, as with two layers up and two down, or unevenly, as with one spin in four, lies closer to parallel spins, at +0.1 meV per V with the full k-points, but isn't counted as the best other state. In the rougher runs, an opposed order at +0.1 meV per V has a gap in r²SCAN+U that is 0.08 eV wider than parallel spins'. The list leaves out further states, from +0.1 up.", "The electrons with a U may settle in several states, and this is the lowest that a search found in this cell."]}}